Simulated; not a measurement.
{"formula": "Ba3V2Se3S4", "space_group": "P6_3", "property": "relaxed structure and formation energy", "method": {"name": "r²SCAN+rVV10", "program": "dft", "known_error": "On compounds with a large volume per atom in our tests, it missed measured formation enthalpies by 0.06 eV per atom and volumes by 1.7% on average. Its competing phases and elements may have used one too. Put on one zero, their energies agreed within 0.13 meV per atom in nine of ten, but about one magnetic run in fifty ended in another state."}, "notes": ["A learned potential took the relaxation's first steps, and DFT finished it. No distortion of lower symmetry was looked for, except any that an order of spins or orbitals brings, so the crystal may be unstable against one.", "The hull is built from a list of measured and predicted phases of these elements, in the same method. Most of those were relaxed by a learned potential and then loosely by DFT, which in a few left the potential's cell as it was.", "In our tests the cohesive energies of 22 transition metals missed by 0.4 eV per atom on average, and a compound carries its elements' errors in proportion.", "A label such as V1 counts that element's sites, in the structure's order.", "The formation energy is relative to bcc Ba, bcc V, trigonal Se and orthorhombic S₈.", "Our list of phases has no other structure of this formula, so none was compared.", "r²SCAN+rVV10 can choose the wrong magnetic order, or give one to a crystal that really has none."], "caution": "Some of these results are doubtful; see the notes after them.", "structure": {"cell": {"a": 11.228, "c": 5.971}, "sites": [["Ba", "6c", 0.1482, 0.3643, 0], ["V", "2a", 0, 0, 0.2316], ["V", "2b", "1/3", "2/3", 0.5388], ["Se", "6c", 0.112, 0.577, 0.6578], ["S", "2b", "1/3", "2/3", 0.1836], ["S", "6c", 0.0808, 0.2015, 0.481]], "relaxed_in": "r²SCAN+rVV10", "before_relaxation": {"source": "a guess, made by putting other elements into another crystal's structure, and relaxing or resizing it with learned potentials", "space_group": "P6_3", "cell": {"a": 11.451, "c": 5.989}, "sites": [["Ba", "6c", 0.1378, 0.3619, 0], ["V", "2a", 0, 0, 0.2318], ["V", "2b", "1/3", "2/3", 0.5447], ["Se", "6c", 0.1179, 0.5873, 0.6684], ["S", "2b", "1/3", "2/3", 0.1897], ["S", "6c", 0.0736, 0.1976, 0.4811]]}}, "values": {"formation_energy_eV_per_atom": -1.762, "energy_above_hull_meV_per_atom": 0, "cohesive_energy_eV_per_atom": 4.84, "band_gap_eV": 0.27, "gap_is_direct": false, "least_direct_gap_eV": 0.33, "density_g_per_cm3": 4.48, "volume_Å3_per_atom": 27.16, "magnetic_order": "ferromagnetic", "kind_of_order_is_decided_in_this_method": false, "net_moment_μB_per_formula_unit": 2.0, "dimensions_of_bonding": 3, "is_polar": true, "nearest_neighbours_Å": {"V–S": 2.12, "V–Se": 2.28, "Ba–S": 3.08}, "neighbours": {"Ba": "5 S at 3.08 to 3.48 Å and 3 Se (1 at 3.32, 1 at 3.38 and 1 at 3.43 Å)", "V1": "6 S (3 at 2.47 and 3 at 2.48 Å) and 2 V at 2.99 Å [VS₆ octahedron]", "V2": "1 S at 2.12 Å and 3 Se at 2.28 Å [VSSe₃ tetrahedron]", "Se": "1 V at 2.28 Å and 3 Ba (1 at 3.32, 1 at 3.38 and 1 at 3.43 Å)", "S1": "1 V at 2.12 Å and 3 Ba at 3.16 Å", "S2": "2 V at 2.47 and 2.48 Å (74° apart) and 4 Ba at 3.08 to 3.48 Å"}, "shortest_distances_of_other_pairs_Å": {"Ba–V": 3.82}, "lowest_mixture_of_other_formulas": [{"formula": "Ba3V2S7", "space_group": "P6_3", "share_of_atoms": 0.308, "formation_energy_eV_per_atom": -1.835, "structure_is_by_analogy": true}, {"formula": "BaSe", "space_group": "Fm-3m", "share_of_atoms": 0.269, "formation_energy_eV_per_atom": -2.395, "structure_is_from": "the Materials Project"}, {"formula": "V3S4", "space_group": "C2/m", "share_of_atoms": 0.269, "formation_energy_eV_per_atom": -1.323, "structure_is_from": "the Materials Project"}, {"formula": "BaSe3", "space_group": "P-42_1m", "share_of_atoms": 0.154, "formation_energy_eV_per_atom": -1.266, "structure_is_from": "the Materials Project"}], "energy_above_that_mixture_meV_per_atom": -2}, "notes_on_the_results": {"notes": ["Through its 3 Se and 5 S, Ba shares faces with 2 Ba and 2 V, edges with 4 Ba and 1 V, and corners with 6 Ba and 4 V. Through its 6 S, V1 shares faces with 6 Ba and 2 V, and corners with 6 Ba. Through its 3 Se and 1 S, V2 shares edges with 3 Ba, and corners with 6 Ba.", "The magnetic order is undecided, since the lowest states are too close to rank with confidence.", "A distortion to a lower symmetry shifts atoms by up to 0.02 Å, which is averaged out in the structure that is given. Before that averaging, V1 has 6 S (3 at 2.46, 1 at 2.47 and 2 at 2.49 Å).", "The band gap is indirect, from a point near k = (0.07, 0.47, 0.44) to a point near k = (0.2, 0.07, 0.33). At their nearest, the two edges' k-points lie 0.26 Å⁻¹ apart. Both edges of the gap belong to the majority spin. The least direct gap within one spin lies at a point near k = (0.24, 0.14, 0.39). Here k is in the reciprocal axes of the conventional cell.", "Calculated moments can open a gap as narrow as this crystal's in one that is really a metal, as r²SCAN's do in TaSe₂, though a real gap may also be wider."]}, "run_times": {"relaxation_and_ground_state": ["The learned potential PET-OMat, first guess at the structure, which DFT may not use (24 atoms): 10 s on 4 vCPUs (Intel Xeon).", "r²SCAN+rVV10 single point (24 atoms, 16 k-points, spin-polarised): 2.4 min on 4 vCPUs (AMD EPYC).", "r²SCAN+rVV10 single point, 6 runs (spin-polarised): from 45 s (24 atoms, 45 k-points, light settings) to 3.0 min (48 atoms, 4×4×4 k-mesh, light settings) on 16 vCPUs (AMD EPYC), summing to 10 min.", "r²SCAN+rVV10 relaxation (24 atoms, 112 k-points, spin-polarised, 7 steps): 7.6 min on 16 vCPUs (AMD EPYC).", "r²SCAN+rVV10 single point, 20 runs: from 16 s (24 atoms, 112 k-points, light settings) to 9.5 min (48 atoms, 64 k-points, spin-polarised, light settings) on 16 vCPUs (AMD EPYC), summing to 58 min.", "r²SCAN+rVV10 relaxation, 5 runs (spin-polarised): from 69 s (24 atoms, 32 k-points, 4 steps) to 3.8 min (48 atoms, 16 k-points, 6 steps) on 16 vCPUs (AMD EPYC), summing to 12 min.", "r²SCAN+rVV10 single point with band energies, 3 runs (24 atoms, 64 k-points, spin-polarised): from 98 s (bands at 15 k-points) to 2.7 min (bands at 94 k-points) on 16 vCPUs (AMD EPYC), summing to 6.4 min.", "Together these used 25 vCPU-hours."]}}